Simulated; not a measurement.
{"formula": "YFeCrO5", "space_group": "P2_1/c", "property": "relaxed structure and formation energy", "method": {"name": "r²SCAN+U (U = 2.5 eV on Fe and 1 eV on Cr)", "program": "dft", "known_error": "On oxides and halides with a U in our tests, it missed measured formation enthalpies by 0.03 eV per atom and volumes by 1% on average. Its competing phases and elements may have used any of our builds. Put on one zero, their energies agreed within 0.13 meV per atom in nine of ten, but about one magnetic run in fifty ended in another state."}, "notes": ["A learned potential took the relaxation's first steps, and DFT finished it. No distortion of lower symmetry was looked for, except any that an order of spins or orbitals brings, so the crystal may be unstable against one.", "The hull is built from a list of measured and predicted phases of these elements, in the same method. Most of those were relaxed by a learned potential and then loosely by DFT, which in a few left the potential's cell as it was.", "The energies of the metals with a U, and of O₂, F₂ and Cl₂, each have a shift that is fitted to measured formation enthalpies.", "A label such as O1 counts that element's sites, in the structure's order.", "The formation energy is relative to hcp Y (ferromagnetic in r²SCAN, unlike the real metal; the moments lower that metal by about 40 meV per Y atom), Fe's fitted energy, Cr's fitted energy and O₂'s fitted energy.", "In our tests on oxides, the gap in r²SCAN with a U missed measured ones by 0.5 eV on average, and was about as often too wide as too narrow.", "r²SCAN+U can choose the wrong magnetic order, or give one to a crystal that really has none.", "With a U, an order of the d orbitals can distort a crystal far more than it really does."], "caution": "Some of these results are doubtful; see the notes after them.", "structure": {"cell": {"a": 5.745, "b": 7.3, "c": 8.514, "beta": 90.14}, "sites": [["Y", "4e", 0.0028, 0.134, 0.1687], ["Fe", "4e", 0.4955, 0.1101, 0.8543], ["Cr", "4e", 0.2499, 0.5023, 0.9968], ["O", "4e", 0.0096, 0.1615, 0.4427], ["O", "4e", 0.2384, 0.1048, 0.7039], ["O", "4e", 0.2454, 0.6103, 0.8004], ["O", "4e", 0.2665, 0.5013, 0.5024], ["O", "4e", 0.494, 0.648, 0.0724]], "relaxed_in": "r²SCAN+U (U = 2.5 eV on Fe and 1 eV on Cr)", "before_relaxation": {"source": "a guess, made by putting other elements into another crystal's structure, and relaxing or resizing it with learned potentials", "space_group": "Pbam", "cell": {"a": 7.3, "b": 8.45, "c": 5.705}, "sites": [["Y", "4g", 0.1394, 0.3291, 0], ["Fe", "4h", 0.1053, 0.6465, 0.5], ["Cr", "4e", 0, 0, 0.2529], ["O", "4f", 0, 0.5, 0.2767], ["O", "4g", 0.1646, 0.0557, 0], ["O", "4h", 0.1549, 0.069, 0.5], ["O", "8i", 0.1032, 0.791, 0.2456]]}}, "values": {"formation_energy_eV_per_atom": -2.577, "energy_above_hull_meV_per_atom": 10, "band_gap_eV": 0.43, "gap_is_direct": false, "least_direct_gap_eV": 0.82, "density_g_per_cm3": 5.15, "volume_Å3_per_atom": 11.16, "magnetic_order": "ferrimagnetic", "kind_of_order_is_decided_in_this_method": true, "net_moment_μB_per_formula_unit": 3.0, "dimensions_of_bonding": 3, "is_polar": false, "nearest_neighbours_Å": {"Cr–O": 1.85, "Fe–O": 1.87, "Y–O": 2.3}, "neighbours": {"Y": "8 O at 2.30 to 2.52 Å", "Fe": "5 O at 1.87 to 2.00 Å [FeO₅ square pyramid]", "Cr": "6 O at 1.85 to 1.96 Å [CrO₆ octahedron, angles 82 to 98°]", "O1": "2 Cr at 1.88 and 1.96 Å (97° apart) and 2 Y at 2.34 and 2.43 Å", "O2 and O3": "1 Cr at 1.85 to 1.93 Å, 1 Fe at 1.95 to 1.99 Å (Cr–O–Fe 125 to 126°) and 2 Y at 2.36 to 2.52 Å", "O4": "2 Fe at 2.00 Å (96° apart) and 2 Y at 2.30 and 2.33 Å", "O5": "2 Cr at 1.87 and 1.93 Å and 1 Fe at 1.87 Å"}, "shortest_distances_of_other_pairs_Å": {"Cr–Cr": 2.87, "Fe–Fe": 2.96, "Y–Cr": 3.29, "Y–Fe": 3.38, "Fe–Cr": 3.42, "Y–Y": 3.48}, "lowest_mixture_of_other_formulas": [{"formula": "YCrO4", "space_group": "I4_1/amd", "share_of_atoms": 0.375, "formation_energy_eV_per_atom": -2.792, "structure_is_from": "the Materials Project"}, {"formula": "Fe2O3", "space_group": "R-3c", "share_of_atoms": 0.312, "formation_energy_eV_per_atom": -1.703, "structure_is_from": "the Materials Project"}, {"formula": "YCrO3", "space_group": "Pnma", "share_of_atoms": 0.312, "formation_energy_eV_per_atom": -3.226, "structure_is_from": "the Materials Project"}], "energy_above_that_mixture_meV_per_atom": 10}, "notes_on_the_results": {"notes": ["The crystal's relaxation began in space group Pbam with 32 atoms in the primitive cell, and didn't keep that symmetry.", "Through its 8 O, Y shares edges with 3 Y, 2 Fe and 4 Cr, and corners with 2 Y and 4 Fe. Through its 5 O, Fe shares edges with 2 Y and 1 Fe, and corners with 4 Y and 4 Cr. Through its 6 O, Cr shares edges with 4 Y and 2 Cr, and corners with 4 Fe.", "No other structure of this formula was found to lie lower.", "Occupations of the d shells' natural orbitals, out of 1 for each spin, with U = 1 eV on Cr and 2.5 eV on Fe: Fe, majority 1.00 × 3, 0.99 × 2 and minority 0.28, 0.21, 0.14, 0.11, 0.08; Cr, majority 0.97 × 2, 0.44, 0.36, 0.33 and minority 0.35, 0.32, 0.21, 0.15, 0.13.", "The electrons with a U may settle in several states, and this is the lowest that a search found in this cell. The orbitals with a U have less symmetry than the starting structure, and the atoms were free to follow.", "The band gap runs from the top of the valence bands at the zone-boundary point k = (0.5, 0, 0) in the majority spin to the bottom of the conduction bands at the zone-boundary point k = (0.5, 0, 0) in the other. The least direct gap within one spin lies at the zone-boundary point k = (0.5, 0, 0). Here k is in the reciprocal axes of the conventional cell."]}, "run_times": {"relaxation_and_ground_state": ["The learned potential PET-OMat, first guess at the structure, which DFT may not use (32 atoms): 9 s on 4 vCPUs (Intel Xeon).", "r²SCAN+U single point, 9 runs (32 atoms, spin-polarised): from 27 s (16 k-points, light settings) to 85 s (24 k-points) on 4 vCPUs (AMD EPYC), summing to 6.0 min.", "r²SCAN+U single point, 66 runs: from 13 s (32 atoms, 48 k-points, light settings) to 63 s (32 atoms, 128 k-points, spin-polarised) on 16 vCPUs, summing to 36 min.", "r²SCAN+U search for the lowest filling of the orbitals, 3 runs (32 atoms, 8 k-points, spin-polarised, light settings): 42 s to 31 min each on 4 vCPUs (AMD EPYC), summing to 34 min.", "r²SCAN+U relaxation, 8 runs (spin-polarised): from 29 s (32 atoms, 48 k-points, 2 steps) to 2.5 min (64 atoms, 24 k-points, 11 steps) on 16 vCPUs (AMD EPYC), summing to 9.3 min.", "r²SCAN+U single point with band energies, 3 runs (32 atoms, 128 k-points, spin-polarised): from 47 s (bands at 17 k-points) to 76 s (bands at 124 k-points) on 16 vCPUs (AMD EPYC), summing to 2.8 min.", "Together these used 16 vCPU-hours."]}}